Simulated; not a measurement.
{"formula": "CaTiO3", "space_group": "R-3c", "property": "spin–orbit splittings at the band edges", "method": {"name": "r²SCAN with spin–orbit coupling", "program": "dft", "known_error": "In our tests on 11 semiconductors with no atom heavier than tellurium, r²SCAN's split-off energies were typically 5% under the measured ones (in Carrier and Wei, arXiv:cond-mat/0403409), while its gaps are usually too narrow, and its spin splittings have had only one test against measurement (Sakano et al., arXiv:1205.3005)."}, "notes": ["The bands, and so the gap, were made self-consistent with spin–orbit coupling, with no atom moved.", "The crystal has an inversion, which with time reversal keeps every level twofold, so no band's spins are split.", "The remaining notes are on the crystal's structure and ground state.", "The gap in r²SCAN is typically 20 to 30% too narrow, by our tests."], "values": {"r²SCAN_gap_without_the_coupling_eV": 2.78, "r²SCAN_gap_with_the_coupling_eV": 2.77, "valence_top_at": "Γ", "conduction_bottom_at": "Γ", "valence_spin_splitting_meV": 0, "valence_spin_splitting_coefficient_α_eV_Å": 0, "conduction_spin_splitting_meV": 0, "conduction_spin_splitting_coefficient_α_eV_Å": 0}, "measured": ["Measured on CaTiO3 (perovskite, Pnma): band gap 3.5 eV (approximate).", "Measured on CaTiO3 (Pnma): band gap 3.4 eV (n-type).", "Measured on CaTiO3 (orthorhombic perovskite, Pnma): band gap 3.5 eV."], "structure": {"cell": {"a": 5.427, "c": 13.179}, "sites": [["Ca", "6a", 0, 0, 0.25], ["Ti", "6b", 0, 0, 0], ["O", "18e", 0.431, 0, 0.25]], "relaxed_in": "r²SCAN", "starting_structure": "a calculated one from the Open Quantum Materials Database"}, "ground_state": {"method": "r²SCAN", "program": "dft", "energy_above_hull_meV_per_atom": 14, "magnetic_order": "none"}, "notes_on_the_results": {"notes": ["Without the coupling, the conduction edge at Γ has three levels within 8.9 meV. With it, the second pair of levels there lies 3.0 meV higher than the first, and the third 30 meV higher. The closest fit to one threefold level has a split-off energy of 27 meV, with the reverse of the coupling's sign in p orbitals. That doesn't count as a value, since unrelated levels can fit so small an energy by chance.", "Without the coupling, the valence edge isn't a threefold level that lies clear of the other bands, so it gets no split-off energy.", "The remaining notes are on the crystal's structure and ground state.", "The crystal lies 14 meV per atom above another structure of this formula, a measured one (COD 1567488) in space group Pnma."]}, "run_times": {"this_property": ["r²SCAN+SOC single point with band energies (10 atoms, 108 k-points, with a search for the band edges over many further k-points): 8 s on 16 vCPUs (AMD EPYC)."]}}